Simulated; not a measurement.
{"material": "YMo6Se8", "space_group": "R-3 (148)", "method": "Plane-wave PAW DFT in our DFT code, on a perfect, fully ordered crystal, which may really be disordered, or stable only at another pressure or temperature. The main method, r²SCAN, relaxed it at 0 K within its space group, and searched its primitive cell for a lower electronic or magnetic state. Its Fermi surface is in r²SCAN, PBEsol, LAK (the meta-GGA of Lebeda, Aschebrock and Kümmel), HSE06 and r²SCAN with spin–orbit coupling, all from that structure and any moments, with no further search. Spin–orbit coupling is left out unless it's named. The interpolated bands were cut into sheets at a row of energies, for a thermal mean at 295 K, and Chambers's formula was summed over the electrons' semiclassical orbits on them, without magnetic breakdown. Except in any section on phonons, the scattering isn't calculated. Every state is assumed to have either the same mean free path λ or the same relaxation time, whose size then cancels from the weak-field Hall coefficient. The Hall tensors for assumed scattering in r²SCAN, PBEsol, LAK, HSE06 and r²SCAN with spin–orbit coupling, at 295 K, and any bands' parts of them, come instead from further runs, in which our own code summed the weak-field limit of Chambers's formula over the sheets' triangles, with no orbits. Those sheets were cut at the usual accuracy.", "definitions": "The Hall tensor R is that of E = (R B) × J, and is negative for electrons. Its mean is a third of its trace. The Hall density is 1/|eR|, from that mean, and counts the carriers only for a single round pocket. ρλ is the resistivity times an equal path, and its mean is that of the mean conductivity. The Hall mobility is the size of the mean R over the mean resistivity, so in an anisotropic metal it mixes directions. It's left out where the anisotropy is extreme, or puts it above the mobility for every choice of axes. The ballistic conductance is per area of the named plane. x lies along a, y in the plane of a and b, and z at right angles to both.", "tests": "Our tests, as shares of a Hall tensor's largest component (or of 0.5e-10 m³/C, if that is more), for assumed scattering: in the main method, finer meshes and sheets moved about 4,000 metals' tensors at 0 K by a median 0.3%, about one in 100 by over 10%, and the worst by 56%. Our own sum over the triangles stands in for the orbits where the usual sheets failed, where ρλ differs over tenfold between directions, or where the tensors at 0 and 295 K lie very far apart. In PBEsol, VASP with BoltzTraP2 repeated 131 cells of up to 8 atoms within a median 2.5% for equal paths and 5% for equal times, though a tenth were over about 20% off, and the worst 73%. The finer settings moved the mean transverse magnetoresistance at 100 T nm by a median 0.3% of itself and up to 20%, where it's over 0.001%. HSE06's k-mesh is twice as coarse as the others', and neither it nor the phonons' meshes were tested.", "lab_check": "Our Hall coefficients missed their lab check, which was fixed beforehand for equal paths. In 15 nonmagnetic compounds at room temperature, two of them silicides and none an aluminide, the main method's differed from the measured ones by a median 59%, with one sign wrong, and 5 of 14 elements' signs were wrong too. For equal times the compounds' differed by 57%, with no sign wrong. With the phonons' own scattering they differed by 39%, with no sign wrong, in the 14 that gave a value. Most of the measurements are of films or were read off figures, and three doubtful ones were left out. Other studies of three of our worst misses, which we looked for only afterwards, differ from those used by up to tenfold and lie nearer to ours, so these figures may overstate our errors up to twofold.", "series": ["Crystals in R-3 with 6 Mo, 2+6 Se and 1 X in the primitive cell: Hall coefficients"], "doubts": ["Some of these results are doubtful; see the notes after them."], "with_the_phonons'_scattering": "Its phonons weren't calculated, so its stability is unchecked too.", "Hall_coefficient_at_295_K_for_assumed_scattering_1e-10_m3_C": {"r²SCAN": {"equal_mean_free_paths": {"field along a": 10.2, "field along c": -21.4, "mean": -0.372}, "equal_relaxation_times": {"field along a": 13.2, "field along c": -13.2, "mean": 4.38}}, "PBEsol": {"equal_mean_free_paths": {"field along a": 8.81, "field along c": -6.17, "mean": 3.82}, "equal_relaxation_times": {"field along a": 11.9, "field along c": 12.4, "mean": 12.1}}, "LAK": {"equal_mean_free_paths": {"field along a": 10.9, "field along c": -29.6, "mean": -2.63}, "equal_relaxation_times": {"field along a": 13.6, "field along c": -29.1, "mean": -0.619}}, "HSE06": {"equal_mean_free_paths": {"field along a": 9.87, "field along c": -31.6, "mean": -3.94}, "equal_relaxation_times": {"field along a": 13.9, "field along c": -36.3, "mean": -2.81}}, "r²SCAN with spin–orbit coupling": {"equal_mean_free_paths": {"field along a": 9.56, "field along c": -18.0, "mean": 0.382}, "equal_relaxation_times": {"field along a": 13.2, "field along c": -14.0, "mean": 4.15}}}, "its_mean_for_equal_paths": {"sign": "The methods disagree on its sign.", "range_across_methods_1e-10_m3_C": 7.76, "as_percent_of_their_mean_size": 350.0, "equal_times_give_the_opposite_sign_in": ["r²SCAN"]}, "from_that_mean": {"PBEsol": {"sign": "as of holes", "Hall_density_1e22_per_cm3": 1.63, "Hall_density_per_atom": 0.337, "Hall_mobility_for_each_nm_of_path_cm2_V_s": 0.746}, "HSE06": {"sign": "as of electrons", "Hall_density_1e22_per_cm3": 1.58, "Hall_density_per_atom": 0.327, "Hall_mobility_for_each_nm_of_path_cm2_V_s": 0.765}}, "by_band_in_r²SCAN_for_equal_paths": {"about": "The bands near the Fermi level, upwards in energy, but for those with next to no part. Two that a screw axis sticks together on a face of the zone count as one.", "bands": [{"percent_of_the_conductivity": 1.2, "part_of_the_mean_Hall_coefficient_1e-10_m3_C": 7.44}, {"percent_of_the_conductivity": 98.8, "part_of_the_mean_Hall_coefficient_1e-10_m3_C": -7.81}]}, "magnetoresistance": {"about": "The rise of the resistivity in a field, in % and to no finer than 0.001, for equal paths. It depends only on the field times the path. A mean is over fields and currents along x, y and z. These values have no lab check.", "transverse_mean": {"r²SCAN": {"100 T nm": 1.6, "1000 T nm": 42.0}, "PBEsol": {"100 T nm": 1.8, "1000 T nm": 46.0}, "LAK": {"100 T nm": 1.6, "1000 T nm": 41.0}, "HSE06": {"100 T nm": 1.4, "1000 T nm": 42.0}, "r²SCAN with spin–orbit coupling": {"100 T nm": 1.1, "1000 T nm": 38.0}}, "longitudinal_mean": {"r²SCAN": {"100 T nm": 0.75, "1000 T nm": 27.0}, "PBEsol": {"100 T nm": 0.82, "1000 T nm": 28.0}, "LAK": {"100 T nm": 0.73, "1000 T nm": 27.0}, "HSE06": {"100 T nm": 0.69, "1000 T nm": 27.0}, "r²SCAN with spin–orbit coupling": {"100 T nm": 0.68, "1000 T nm": 26.0}}, "in_r²SCAN_at_100_T_nm": {"field along x": {"current along x": 1.1, "current along y": 2.4, "current along z": 0.3}, "field along y": {"current along x": 2.4, "current along y": 1.1, "current along z": 0.3}, "field along z": {"current along x": 2.2, "current along y": 2.2, "current along z": 0.055}}}, "Fermi_surface": {"r²SCAN": {"rho_lambda_1e-16_ohm_m2": {"along a": 111.0, "along c": 25.4, "mean": 52.3}, "mean_speed_1e5_m_s": 1.59, "ballistic_conductance_1e15_S_m2": {"(0001)": 0.228, "(10-10)": 0.0913, "(11-20)": 0.0922, "(10-11)": 0.147}}, "PBEsol": {"rho_lambda_1e-16_ohm_m2": {"along a": 103.0, "along c": 25.5, "mean": 51.2}, "mean_speed_1e5_m_s": 1.7, "ballistic_conductance_1e15_S_m2": {"(0001)": 0.23, "(10-10)": 0.0969, "(11-20)": 0.0973, "(10-11)": 0.148}}, "LAK": {"rho_lambda_1e-16_ohm_m2": {"along a": 113.0, "along c": 25.6, "mean": 52.9}, "mean_speed_1e5_m_s": 1.5, "ballistic_conductance_1e15_S_m2": {"(0001)": 0.226, "(10-10)": 0.0894, "(11-20)": 0.0903, "(10-11)": 0.146}}, "HSE06": {"rho_lambda_1e-16_ohm_m2": {"along a": 100.0, "along c": 26.1, "mean": 51.5}, "mean_speed_1e5_m_s": 1.68, "ballistic_conductance_1e15_S_m2": {"(0001)": 0.226, "(10-10)": 0.0973, "(11-20)": 0.0983, "(10-11)": 0.149}}, "r²SCAN with spin–orbit coupling": {"rho_lambda_1e-16_ohm_m2": {"along a": 121.0, "along c": 25.4, "mean": 53.6}, "mean_speed_1e5_m_s": 1.53, "ballistic_conductance_1e15_S_m2": {"(0001)": 0.226, "(10-10)": 0.0864, "(11-20)": 0.0872, "(10-11)": 0.144}}}, "at_0_K": {"Hall_coefficient_1e-10_m3_C": {"r²SCAN": {"equal_mean_free_paths": {"field along a": 14.3, "field along c": -65.3, "mean": -12.2}, "equal_relaxation_times": {"field along a": 14.1, "field along c": -85.0, "mean": -19.0}}, "PBEsol": {"equal_mean_free_paths": {"field along a": 13.3, "field along c": -12.0, "mean": 4.86}, "equal_relaxation_times": {"field along a": 12.9, "field along c": 10.4, "mean": 12.0}}, "LAK": {"equal_mean_free_paths": {"field along a": 14.5, "field along c": -90.1, "mean": -20.3}, "equal_relaxation_times": {"field along a": 14.4, "field along c": -137.0, "mean": -35.9}}, "HSE06": {"equal_mean_free_paths": {"field along a": 13.6, "field along c": -70.7, "mean": -14.5}, "equal_relaxation_times": {"field along a": 14.6, "field along c": -104.0, "mean": -25.1}}, "r²SCAN with spin–orbit coupling": {"equal_mean_free_paths": {"field along a": 13.7, "field along c": -33.6, "mean": -2.1}, "equal_relaxation_times": {"field along a": 13.8, "field along c": -29.1, "mean": -0.512}}}, "largest_change_of_a_component_with_finer_meshes_and_sheets_in_r²SCAN": {"equal_mean_free_paths": {"1e-10_m3_C": 0.056, "percent_of_the_largest_component": 0.1}, "equal_relaxation_times": {"1e-10_m3_C": 0.28, "percent_of_the_largest_component": 0.3}}}, "copper_calculated_likewise": {"Hall_coefficient_at_295_K_1e-10_m3_C": {"with_the_phonons'_scattering": {"r²SCAN": -0.399, "PBEsol": -0.389, "RPBE": -0.477}, "equal_mean_free_paths": {"r²SCAN": -0.357, "PBEsol": -0.358, "LAK": -0.35, "HSE06": -0.375}, "equal_relaxation_times": {"r²SCAN": -0.452, "PBEsol": -0.453, "LAK": -0.444, "HSE06": -0.472}}, "transverse_magnetoresistance_at_100_T_nm_percent": {"r²SCAN": 0.027, "PBEsol": 0.027, "LAK": 0.027, "HSE06": 0.028}}, "structure_in_r²SCAN": {"conventional_cell": {"lengths_A": [9.5184, 9.5184, 11.8224], "angles_deg": [90.0, 90.0, 120.0]}, "primitive_vectors_A": [[4.7592, 2.7477, 3.9408], [-4.7592, 2.7477, 3.9408], [0.0, -5.4954, 3.9408]], "fractional_sites": [["Y", 0.0, 0.0, 0.0], ["Mo", 0.4237, 0.5582, 0.2372], ["Mo", 0.2372, 0.4237, 0.5582], ["Mo", 0.5582, 0.2372, 0.4237], ["Mo", 0.5763, 0.4418, 0.7628], ["Mo", 0.7628, 0.5763, 0.4418], ["Mo", 0.4418, 0.7628, 0.5763], ["Se", 0.237, 0.237, 0.237], ["Se", 0.763, 0.763, 0.763], ["Se", 0.7534, 0.3702, 0.122], ["Se", 0.122, 0.7534, 0.3702], ["Se", 0.3702, 0.122, 0.7534], ["Se", 0.2466, 0.6298, 0.878], ["Se", 0.878, 0.2466, 0.6298], ["Se", 0.6298, 0.878, 0.2466]]}, "notes_on_the_results": {"doubts": ["The mean Hall coefficient's sign depends on the scattering: r²SCAN's for equal paths is the opposite of that for equal times, and so may be wrong.", "In r²SCAN its bands' parts of the mean Hall coefficient for equal paths nearly cancel, so unequal scattering could change even its sign.", "In r²SCAN its ρλ differs 4.4-fold between directions, so a polycrystal's Hall coefficient can lie far from this mean.", "In PBEsol the Hall tensor's terms change sharply with energy, which our row of energies may not resolve, so at 295 K it may be 10% off or more."]}, "run_times": ["r²SCAN relaxation of the crystal, with a search for lower electronic states, in our DFT code (15 atoms): 790 s on 32 vCPUs (AMD EPYC).", "r²SCAN Fermi sheets at 295 K, with their orbits in a magnetic field, in our DFT code (15 atoms): 181 s on 16 vCPUs (Intel Xeon).", "r²SCAN Fermi sheets at 0 K, with their orbits in a magnetic field, in our DFT code, 2 runs (15 atoms): 38 to 162 s each on 16 vCPUs (Intel Xeon).", "PBEsol Fermi sheets at 295 K, with their orbits in a magnetic field, in our DFT code (15 atoms): 240 s on 16 vCPUs (Intel Xeon).", "PBEsol Fermi sheets at 0 K, with their orbits in a magnetic field, in our DFT code (15 atoms): 30 s on 16 vCPUs (Intel Xeon).", "LAK Fermi sheets at 295 K, with their orbits in a magnetic field, in our DFT code (15 atoms): 89 s on 16 vCPUs (AMD EPYC).", "LAK Fermi sheets at 0 K, with their orbits in a magnetic field, in our DFT code (15 atoms): 40 s on 16 vCPUs (AMD EPYC).", "HSE06 Fermi sheets at 295 K, with their orbits in a magnetic field, in our DFT code (15 atoms): 198 s on 16 vCPUs (AMD EPYC).", "HSE06 Fermi sheets at 0 K, with their orbits in a magnetic field, in our DFT code (15 atoms): 169 s on 16 vCPUs (AMD EPYC 9755).", "r²SCAN with spin–orbit coupling Fermi sheets at 295 K, with their orbits in a magnetic field, in our DFT code (15 atoms): 262 s on 16 vCPUs (AMD EPYC 9755).", "r²SCAN with spin–orbit coupling Fermi sheets at 0 K, with their orbits in a magnetic field, in our DFT code (15 atoms): 169 s on 16 vCPUs (Intel Xeon).", "r²SCAN Fermi sheets at 295 K, for the sum over their triangles, in our DFT code (15 atoms): 208 s on 16 vCPUs (AMD EPYC).", "PBEsol Fermi sheets at 295 K, for the sum over their triangles, in our DFT code (15 atoms): 80 s on 16 vCPUs (AMD EPYC).", "LAK Fermi sheets at 295 K, for the sum over their triangles, in our DFT code (15 atoms): 166 s on 16 vCPUs (AMD EPYC).", "HSE06 Fermi sheets at 295 K, for the sum over their triangles, in our DFT code (15 atoms): 319 s on 16 vCPUs (Intel Xeon).", "r²SCAN with spin–orbit coupling Fermi sheets at 295 K, for the sum over their triangles, in our DFT code (15 atoms): 369 s on 16 vCPUs (AMD EPYC)."]}